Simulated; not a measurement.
{"formula": "Cs2Pm2ZrSe6", "space_group": "C2/m", "property": "band gap", "method": {"name": "HSE06, without phonons or spin–orbit coupling", "program": "our DFT code", "known_error": "In our tests on six semiconductors with 4f electrons in the core, HSE06's gap was narrower than the measured one, mostly an edge of absorption, by 0.35 eV on average and by up to 0.6."}, "notes": ["Real 4f levels can lie within the gap, and absorb light below it.", "Coordinates of k are in the reciprocal axes of the conventional cell.", "The remaining notes are on the crystal's structure and ground state.", "Pm is calculated as trivalent, with its 4f electrons held in the core, so their moment and levels are left out. Its PAW file is pslibrary's, regenerated with an added f projector that was set by agreement with VASP."], "values": {"band_gap_eV": 2.23, "gap_type": "indirect", "valence_top_at": "Γ", "conduction_bottom_at": "zone-boundary point k = (0, 1, 0)", "least_direct_gap_eV": 2.59, "least_direct_gap_at": "zone-boundary point k = (0, 1, 0)"}, "structure": {"cell": {"a": 7.198, "b": 12.383, "c": 8.822, "beta": 106.48}, "sites": [["Cs", "4g", 0, 0.1719, 0], ["Pm", "4h", 0, 0.3332, 0.5], ["Zr", "2c", 0, 0, 0.5], ["Se", "4i", 0.2466, 0, 0.3157], ["Se", "8j", 0.2213, 0.1551, 0.6858]], "relaxed_in": "r²SCAN+rVV10", "starting_structure": "a calculated one from the Alexandria database"}, "ground_state": {"method": "r²SCAN+rVV10", "program": "our DFT code", "energy_above_hull_meV_per_atom": 12, "band_gap_eV": 1.76, "magnetic_order_without_4f_moments": "none"}, "run_times": {"this_property": ["Our DFT code, HSE06 single point with band energies (11 atoms, 30 k-points, bands at 5 k-points): 7.3 min on 16 vCPUs (Intel Xeon)."]}}